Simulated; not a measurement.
{"film": "amorphous In–Zn oxide (In:Zn = 2:1)", "defect": "one added H", "method": "Plane-wave PAW DFT in VASP 6.6.1, with the potentials In_d, Ga_d_GW, Zn, O and H, at 450 eV, in a periodic amorphous cell of about 72 metal atoms, made self-consistent at the one k-point (¼, ¼, ¼). Each run begins with a rough one in PBEsol, which in a charged cell gives a BRMIX warning, as it starts from neutral atoms. Every run is a single point at a structure that r²SCAN relaxed in our DFT code, in a cell that a learned potential had quenched. A defect's structure is a minimum from a search about one site. It needn't be the lowest there, nor its charge the stable one. The cell has one defect for about 100 O, and a uniform background cancels any charge. Its O are matched to the perfect film's by the least movement, which also names any vacant site, and a distance from the defect is from the nearest of that site and its H. r²SCAN and LAK are meta-GGAs, and HSE06 is a screened hybrid. A shift is a core electron's binding energy, as XPS sees it, less its element's mean in the perfect cell. An initial-state shift has no hole, and is that of the depth of r²SCAN's 1s level, for the metals too. A shift with the hole comes from the cost in total energy of taking an electron from one atom's O 1s, In 3d, Ga 2p or Zn 2p shell and out of the cell, while the valence electrons relax, without spin, and the atoms and the other core electrons are held. That cost less the 1s level's depth is set against its mean over eight O, or two atoms of that metal, drawn at random from the perfect cell, and the difference is added to the initial-state shift. A defect's cell is aligned with the perfect one on the levels of the half of the atoms that lie furthest from the defect. The atoms described are any hydroxyl's O, the nearest metal to any H on metal and, where electrons are trapped, the nearby metal or pair of metals whose spheres gain most s electrons in r²SCAN. Beside an H, those must also match the metals that hold the electrons in our DFT code. If that leaves no O or no metal, the most changed one is added, which is that within 4 Å whose 1s level the defect moves most, up or down. In, Ga and Zn count as bonded to O within 2.65, 2.35 and 2.5 Å, and to H within 2.45, 2.2 and 2.25, and H to O within 1.3.", "film's_making": "The film is modelled by 8 cubic, periodic and stoichiometric cells of 168 atoms, with no surface and no hydrogen of their own. A learned potential cooled each from a melt, at 30 K/ps from 1,900 to 700 K, at no pressure. Most compositions were cooled more slowly, but those like this one then tend to crystallise. r²SCAN relaxed the cells to zero pressure, though a cube keeps a shear stress of about 1 GPa, and aged them: it put a vacancy (neutral, and +2) or a proton at each O, or a hydride beside each metal atom, relaxed, undid that and relaxed again, and kept any form that was over 0.04 eV lower with no O–O or metal–metal bond. A wider search can still find lower ones. A sputtered or ALD film isn't made so, and its structure may differ.", "known_errors": "An initial-state shift can have the wrong sign beside a defect: in our first 450 or so defects, r²SCAN's hole added 0.4 to 1.0 eV at a hydroxyl, and took 0.3 to 1.0 eV from a metal with trapped electrons, 0.2 ± 0.1 from a hydride's metal and 0.1 ± 0.2 from an O beside a vacancy. Beside a charged defect that was alone, with no free carriers, the shifts would be roughly 0.2 eV higher for each positive charge and lower for each negative one, which can be 100% of them, and that isn't added. The few drawn atoms leave the zero of the shifts with a hole unsure by about 0.04 eV, or 8% of a shift of 0.5 eV. In five defects' cells, a cutoff of 600 eV or four k-points moved r²SCAN's shifts by at most 0.01 eV, or 2% of their mean size. Between gases, such shifts were within about 5% of those of PySCF with all electrons, though each metal had only two or three gases. No larger cell was tried, and no second code has repeated a film.", "lab_check": "Against hydroxyls' measured O 1s shifts in eight crystalline hydroxides and oxyhydroxides, r²SCAN's were 14% (0.16 eV) off on average, mostly too small, which passes our bar of 25%. LAK's and HSE06's were 12% off. In amorphous InGaZnO₄, ZnGa₂O₄ and ZnAl₂O₄, seven separations of O 1s from a metal's line, less the same in that metal's own oxide, were 92% (0.23 eV) off in r²SCAN, which misses that bar, though the sources themselves scatter by 0.1 to 0.3 eV. The shifts of metal–metal bonds in GaSe and InSe had the right sign and were 33% too small, but are too few for a test. No shift at a vacancy or a hydride was checked.", "series": "XPS shifts: added H atoms in amorphous In–Zn oxide (In:Zn = 2:1)", "cell": {"name": "cell 1, site 95", "atoms_with_no_defect": "In48 Zn24 O96", "side_Å": 13.05, "film's_density_g/cm³": 6.48}, "charge": "−1", "hydrogen_is": "a hydroxyl", "atoms_within_4_Å_of_the_defect_or_described_below,_by_their_numbers_in_this_cell,_xyz_in_Å": "H 168: 0.00 0.00 0.00; O 147: -0.12 -0.08 0.99; O 140: 0.30 0.37 -1.58; In 38: 1.49 1.51 1.38; Zn 53: -1.54 0.07 -2.09; In 41: 0.93 -1.81 1.83; O 100: 1.59 -2.31 -0.19; O 164: -2.68 -0.86 -0.58; In 25: -2.42 -0.69 1.49; In 43: 0.97 -1.65 -2.24; O 132: 2.66 -0.30 1.59; In 5: 1.01 2.30 -2.07; Zn 59: -0.88 2.65 1.72; O 148: -2.57 1.39 1.53; O 95: -1.19 -2.16 2.28; O 162: 2.48 2.27 -0.35; O 123: -1.12 -1.68 -2.99; O 94: -2.82 1.53 -2.20; O 152: -1.43 3.63 0.02", "about_this_form": ["In r²SCAN this form's highest filled level lies over the conduction edge or within 0.3 eV of it, so in a larger cell the band may take its electrons.", "Its H is bonded as at charge +1, and metals nearby trap the two further electrons. Except in Ga-rich films with no In, such forms nearly always lie over their site's form at +1 in HSE06, even with the Fermi level at the conduction edge.", "The film doesn't go back once this defect is undone, so its changes include a lasting rearrangement."], "atoms": [{"line": "O 1s of atom 147", "is": "a hydroxyl's O", "neighbours_(and_how_many_O_each_metal_has)": "In at 2.19 Å (7 O), In at 2.29 Å (4 O), In at 2.43 Å (5 O); H at 1.000 Å", "from_the_defect_Å": 1.0, "in_the_perfect_film": "Zn at 1.88 Å (4 O), In at 2.04 Å (4 O), In at 2.20 Å (5 O)", "moved_from_there_Å": 2.04, "initial-state_shift_in_r²SCAN_eV": 0.13, "of_which_the_change_from_the_perfect_film_eV": -0.03, "shift_with_the_hole_eV": {"r²SCAN": 0.55, "LAK": 0.65, "HSE06": 0.52}}, {"line": "In 3d of atom 38", "is": "a metal with a share of the trapped electrons", "neighbours": "O at 2.13, 2.17, 2.29 and 2.42 Å; nearest metal Zn at 2.65 Å", "from_the_defect_Å": 2.53, "in_the_perfect_film": "O at 2.03, 2.04, 2.06 and 2.18 Å; nearest metal In at 3.16 Å", "moved_from_there_Å": 0.87, "s_electrons_gained_in_r²SCAN": 0.1, "initial-state_shift_in_r²SCAN_eV": 0.39, "of_which_the_change_from_the_perfect_film_eV": -0.03, "shift_with_the_hole_eV": {"r²SCAN": -0.27, "LAK": -0.3, "HSE06": -0.32}}, {"line": "Zn 2p of atom 59", "is": "a metal with a share of the trapped electrons", "neighbours": "O at 2.02, 2.04 and 2.11 Å; nearest metal In at 2.65 Å", "from_the_defect_Å": 3.28, "in_the_perfect_film": "O at 1.88, 1.97, 1.99 and 2.05 Å; nearest metal In at 2.95 Å", "moved_from_there_Å": 0.2, "s_electrons_gained_in_r²SCAN": 0.05, "initial-state_shift_in_r²SCAN_eV": 0.84, "of_which_the_change_from_the_perfect_film_eV": 0.72, "shift_with_the_hole_eV": {"r²SCAN": 0.04, "LAK": -0.01, "HSE06": -0.01}}], "other_atoms_within_4_Å": {"columns": "the atom (and its neighbours), its distance from the defect in Å, its initial-state shift in r²SCAN, and the change in that from the perfect film, in eV", "rows": ["O 140 (In2Zn, was In3Zn) 1.66 0.05 -0.73", "Zn 53 (4 O) 2.60 0.24 -0.04", "In 41 (7 O, was 6 O) 2.74 0.19 -0.20", "O 100 (In4) 2.81 0.12 -0.16", "O 164 (In3Zn) 2.87 -0.03 0.01", "In 25 (5 O, was 4 O) 2.92 0.15 -0.09", "In 43 (6 O) 2.95 0.32 -0.13", "O 132 (In4) 3.12 -0.15 -0.64", "In 5 (5 O) 3.26 -0.15 -0.14", "O 148 (In3Zn) 3.30 0.26 0.01", "O 95 (In4, was In3) 3.36 -0.15 -0.25", "O 162 (In3Zn) 3.38 -0.25 -0.25", "O 123 (In3Zn, was In2Zn) 3.61 -0.04 0.12", "O 94 (In3Zn) 3.89 0.30 0.07", "O 152 (In2Zn) 3.90 0.03 -0.03"]}, "initial-state_shifts_in_r²SCAN_of_the_cell's_95_O_other_than_a_hydroxyl's": {"mean_change_from_the_perfect_film_of_the_10_within_4_Å_eV": -0.18, "greatest_eV": {"here": 0.64, "at_the_same_sites_in_the_perfect_film": 0.78}, "number_over_+0.8_eV": {"here": 0, "at_the_same_sites_in_the_perfect_film": 0}}, "rough_addition_to_the_shifts_beside_the_defect_if_it_were_alone,_with_no_background_or_free_carriers,_as_a_point_charge_in_the_film's_calculated_static_permittivity_eV": -0.18, "mean_seconds_for_one_hole_on_16_vCPUs,_with_the_last_two_starting_from_r²SCAN's_orbitals": {"the start in PBEsol": 211, "r²SCAN": 385, "LAK": 425, "HSE06": 2465}, "run_times": ["r²SCAN ground state, with core levels and field gradients, in VASP, 2 runs (168 to 169 atoms): 673 to 677 s each on 16 vCPUs (AMD EPYC, Intel Xeon).", "single points with a core hole in r²SCAN, then LAK, then HSE06, in VASP, 3 runs (169 atoms): 2,470 to 4,196 s each on 16 vCPUs (AMD EPYC, Intel Xeon).", "LAK ground state, with core levels and field gradients, in VASP (169 atoms): 787 s on 16 vCPUs (Intel Xeon).", "HSE06 ground state, with core levels and field gradients, in VASP (169 atoms): 3,444 s on 16 vCPUs (AMD EPYC)."]}